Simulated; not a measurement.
{"formula": "BaMgSiSe4", "space_group": "P2_1/m", "property": "electric field gradients and quadrupole couplings", "method": {"name": "r²SCAN+rVV10", "program": "dft", "known_error": "In our tests on 74 crystals, 83 quadrupole couplings of various elements lay typically 10% from the measured ones, and within 25% four times in five, though small ones can be far off."}, "notes": ["The gradients are for atoms at rest. Vzz is the tensor's principal value of largest size. A coupling is the size of eQVzz/h, for the isotope's tabulated quadrupole moment Q (Stone, IAEA, INDC(NDS)-0833, 2021). A site's number counts its element's sites in the structure's order.", "The remaining notes are on the crystal's structure and ground state.", "The gap in r²SCAN+rVV10 is typically 20 to 30% too narrow, by our tests."], "caution": "The crystal's structure or ground state is in some doubt; see the notes after the results.", "values": {"sites": {"Ba": {"Vzz_1e21_V_per_m2": -3.36, "asymmetry": 0.44, "isotope": "137Ba", "quadrupole_coupling_size_MHz": 19.2, "highest_NQR_line_MHz": 9.9}, "Mg": {"Vzz_1e21_V_per_m2": -1.17, "asymmetry": 0.65, "Vzz_axis": "at 19° to its shortest bond (to Se)", "isotope": "25Mg", "quadrupole_coupling_size_MHz": 5.62, "highest_NQR_line_MHz": 1.58}, "Si": {"Vzz_1e21_V_per_m2": -1.09, "asymmetry": 0.78}, "Se1": {"Vzz_1e21_V_per_m2": 28.7, "asymmetry": 0.7}, "Se2": {"Vzz_1e21_V_per_m2": 25.3, "asymmetry": 0.08}, "Se3": {"Vzz_1e21_V_per_m2": 22.1, "asymmetry": 0.15}}}, "structure": {"cell": {"a": 6.295, "b": 7.102, "c": 8.673, "beta": 105.83}, "sites": [["Ba", "2e", 0.2366, 0.25, 0.0633], ["Mg", "2e", 0.1715, 0.25, 0.5174], ["Si", "2e", 0.7807, 0.25, 0.6833], ["Se", "2e", 0.538, 0.25, 0.441], ["Se", "2e", 0.6572, 0.25, 0.903], ["Se", "4f", 0.0309, 0.0071, 0.7139]], "relaxed_in": "r²SCAN+rVV10", "starting_structure": "a calculated one from the Alexandria database"}, "ground_state": {"method": "r²SCAN+rVV10", "program": "dft", "energy_above_hull_meV_per_atom": 78, "magnetic_order": "none"}, "notes_on_the_results": {"notes": ["The remaining notes are on the crystal's structure and ground state.", "Another structure of this formula, one from our own calculations in space group Ama2, lies 67 meV per atom below the crystal."]}, "run_times": {"this_property": ["r²SCAN+rVV10 single point with electric field gradients (14 atoms, 120 k-points): 11 s on 16 vCPUs (AMD EPYC)."]}}